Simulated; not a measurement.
{"formula": "Rb3ZnBr5", "space_group": "Pnma", "property": "phonon spectrum", "method": {"name": "harmonic phonons by finite displacements in r²SCAN+rVV10", "program": "The DFT code for the forces and phonopy 4.13 for the interpolation, with our own scripts for the force constants and sums", "known_error": "In our tests of r²SCAN on insulators without moments, the highest optical frequency at Γ, without any longitudinal shift, was typically 1.3% from the measured one (91 crystals) and the entropy at 298 K 1.2% (62), with nine in ten within about 6 and 4%, but one soft polar mode was 30% too low."}, "notes": ["The force constants are from frozen waves at 8 distinct wavevectors, on a superlattice that is at least 17 Å across.", "The LO–TO splitting is from Born charges and ε∞ found by perturbation theory with r²SCAN.", "The optical frequencies at Γ are without the shift of the longitudinal modes.", "The sums over the modes are given whether or not the crystal survives to each temperature, and leave out anharmonicity and thermal expansion.", "An instability between the calculated wavevectors could be missed, as could a weak one to a uniform strain.", "The Debye temperature is that of a Debye spectrum with the same mean frequency, and can lie far from the usual one, which rests on the sound waves.", "The dispersion's lines are in the reciprocal axes of the conventional cell, and run from Γ up to the wave that doubles the primitive cell. A point with * is interpolated, which is least sure for the lowest branches, and can make a real mode imaginary. At ζ = 0 the longitudinal modes have their shift for that direction. Only the lowest and the highest modes are listed, and … stands for the rest.", "Wavevectors q are in the reciprocal axes of the conventional cell.", "The remaining notes are on the crystal's structure and ground state.", "The gap of a halide in r²SCAN+rVV10 is typically 25 to 35% too narrow, by our tests."], "values": {"has_imaginary_modes": false, "highest_frequency_cm-1": 245, "optical_frequencies_at_gamma_cm-1": [27, 29, 30, 30, 31, 31, 33, 36, 36, 36, 37, 38, 38, 41, 43, 43, 43, 46, 46, 46, 46, 47, 48, 48, 50, 50, 51, 52, 54, 54, 55, 55, 55, 57, 57, 59, 59, 61, 61, 61, 62, 64, 64, 64, 65, 65, 68, 69, 70, 70, 71, 72, 73, 73, 74, 74, 78, 79, 81, 83, 84, 84, 84, 85, 85, 87, 87, 87, 88, 89, 89, 91, 92, 92, 93, 93, 94, 96, 98, 99, 99, 101, 102, 104, 104, 107, 107, 111, 113, 185, 185, 187, 187, 209, 209, 213, 214, 220, 221, 221, 230, 232, 232, 238, 239], "highest_longitudinal_frequency_at_gamma_cm-1": 245, "frequencies_at_zone_boundary_cm-1": {"q = (0, 0, 1/2)": [16, 16, 18, 18, 28, 28, 31, 31, 32, 32, 35, 35, 38, 38, 39, 39, 43, 43, 43, 43, 44, 44, 47, 47, 47, 47, 50, 50, 50, 50, 51, 51, 54, 54, 56, 56, 56, 56, 58, 58, 60, 60, 61, 61, 63, 63, 66, 66, 67, 67, 72, 72, 72, 72, 72, 72, 73, 73, 76, 76, 81, 81, 84, 84, 84, 84, 85, 85, 88, 88, 88, 88, 90, 90, 93, 93, 94, 94, 95, 95, 97, 97, 99, 99, 103, 103, 104, 104, 107, 107, 112, 112, 185, 185, 187, 187, 209, 209, 213, 213, 221, 221, 232, 232, 232, 232, 238, 238], "q = (0, 1/2, 0)": [20, 20, 23, 23, 28, 28, 32, 32, 35, 35, 37, 37, 39, 39, 40, 40, 42, 42, 44, 44, 47, 47, 47, 47, 48, 48, 50, 50, 50, 50, 54, 54, 56, 56, 56, 56, 58, 58, 58, 58, 61, 61, 61, 61, 62, 62, 65, 65, 66, 66, 67, 67, 70, 70, 71, 71, 74, 74, 77, 77, 79, 79, 83, 83, 83, 83, 84, 84, 86, 86, 89, 89, 90, 90, 93, 93, 94, 94, 95, 95, 98, 98, 99, 99, 102, 102, 104, 104, 106, 106, 110, 110, 187, 187, 187, 187, 211, 211, 211, 211, 221, 221, 223, 223, 239, 239, 243, 243], "q = (0, 1/2, 1/2)": [24, 24, 28, 28, 30, 30, 31, 31, 32, 32, 35, 35, 37, 37, 43, 43, 43, 43, 45, 45, 46, 46, 47, 47, 50, 50, 50, 50, 51, 51, 53, 53, 55, 55, 56, 56, 56, 56, 58, 58, 60, 60, 60, 60, 62, 62, 62, 62, 65, 65, 69, 69, 71, 71, 71, 71, 75, 75, 78, 78, 79, 79, 83, 83, 84, 84, 85, 85, 86, 86, 89, 89, 90, 90, 93, 93, 94, 94, 97, 97, 99, 99, 100, 100, 101, 101, 105, 105, 106, 106, 107, 107, 187, 187, 187, 187, 211, 211, 211, 211, 221, 221, 223, 223, 238, 238, 242, 242], "q = (1/2, 0, 0)": [24, 24, 25, 25, 30, 30, 33, 33, 34, 34, 37, 37, 38, 38, 41, 41, 41, 41, 43, 43, 44, 44, 47, 47, 48, 48, 50, 50, 51, 51, 51, 51, 54, 54, 55, 55, 56, 56, 56, 56, 58, 58, 61, 61, 62, 62, 63, 63, 68, 68, 70, 70, 71, 71, 72, 72, 75, 75, 75, 75, 79, 79, 79, 79, 81, 81, 87, 87, 89, 89, 89, 89, 90, 90, 92, 92, 92, 92, 96, 96, 97, 97, 101, 101, 102, 102, 106, 106, 110, 110, 111, 111, 186, 186, 186, 186, 208, 208, 216, 216, 221, 221, 228, 228, 232, 232, 238, 238], "q = (1/2, 0, 1/2)": [26, 26, 26, 26, 27, 27, 32, 32, 34, 34, 38, 38, 38, 38, 40, 40, 42, 42, 46, 46, 46, 46, 47, 47, 48, 48, 49, 49, 50, 50, 53, 53, 53, 53, 54, 54, 55, 55, 58, 58, 58, 58, 59, 59, 61, 61, 64, 64, 68, 68, 69, 69, 71, 71, 75, 75, 75, 75, 78, 78, 79, 79, 79, 79, 81, 81, 88, 88, 89, 89, 89, 89, 91, 91, 91, 91, 92, 92, 95, 95, 96, 96, 100, 100, 104, 104, 107, 107, 108, 108, 111, 111, 186, 186, 186, 186, 208, 208, 214, 214, 223, 223, 229, 229, 232, 232, 238, 238], "q = (1/2, 1/2, 0)": [26, 26, 26, 26, 32, 32, 32, 32, 35, 35, 35, 35, 39, 39, 39, 39, 44, 44, 44, 44, 46, 46, 46, 46, 49, 49, 49, 49, 53, 53, 53, 53, 55, 55, 55, 55, 58, 58, 58, 58, 61, 61, 61, 61, 64, 64, 64, 64, 69, 69, 69, 69, 72, 72, 72, 72, 76, 76, 76, 76, 79, 79, 79, 79, 83, 83, 83, 83, 89, 89, 89, 89, 91, 91, 91, 91, 93, 93, 93, 93, 96, 96, 96, 96, 103, 103, 103, 103, 108, 108, 108, 108, 187, 187, 187, 187, 211, 211, 211, 211, 222, 222, 222, 222, 239, 239, 239, 239], "q = (1/2, 1/2, 1/2)": [27, 27, 27, 27, 32, 32, 32, 32, 35, 35, 35, 35, 38, 38, 38, 38, 43, 43, 43, 43, 47, 47, 47, 47, 49, 49, 49, 49, 52, 52, 52, 52, 54, 54, 54, 54, 58, 58, 58, 58, 61, 61, 61, 61, 65, 65, 65, 65, 67, 67, 67, 67, 74, 74, 74, 74, 77, 77, 77, 77, 79, 79, 79, 79, 84, 84, 84, 84, 89, 89, 89, 89, 91, 91, 91, 91, 94, 94, 94, 94, 96, 96, 96, 96, 102, 102, 102, 102, 108, 108, 108, 108, 187, 187, 187, 187, 210, 210, 210, 210, 223, 223, 223, 223, 239, 239, 239, 239]}, "dispersion_cm-1": {"(ζ, 0, 0)": {"ζ = 0": [0, 0, 0, 27, 29, 30, 30, 31, 31, 33, 36, 36, 36, 37, 38, 38, 43, 43, 43, "…", 226, 230, 232, 232, 238, 239], "ζ = 1/4*": [13, 14, 23, 27, 28, 30, 31, 32, 34, 35, 36, 37, 38, 38, 39, "…", 226, 229, 232, 232, 238, 239], "ζ = 1/2": [24, 24, 25, 25, 30, 30, 33, 33, 34, 34, 37, 37, 38, 38, 41, 41, 41, 41, 43, 43, 45, 45, 47, 47, 48, 48, 50, 50, 51, 51, "…", 216, 216, 221, 221, 228, 228, 232, 232, 238, 238]}, "(0, ζ, 0)": {"ζ = 0": [0, 0, 0, 27, 29, 30, 31, 31, 31, 33, 36, 36, 36, 37, 38, 38, 41, 43, 43, "…", 230, 232, 238, 239, 245], "ζ = 1/4*": [11, 12, 23, 27, 27, 30, 32, 32, 33, 34, 34, 35, 36, 38, 39, 40, "…", 226, 236, 239, 240, 245], "ζ = 1/2": [20, 20, 23, 23, 28, 28, 32, 32, 35, 35, 37, 37, 39, 39, 40, 40, 42, 42, 43, 43, 47, 47, 47, 47, 48, 48, 50, 50, 50, 50, "…", 211, 211, 221, 221, 223, 223, 239, 239, 243, 243]}, "(0, 0, ζ)": {"ζ = 0": [0, 0, 0, 27, 29, 30, 30, 31, 31, 33, 36, 36, 36, 37, 38, 38, 41, 43, 43, 43, "…", 230, 232, 232, 233, 238, 239], "ζ = 1/4*": [9, 9, 15, 23, 26, 30, 30, 31, 31, 33, 35, 36, 38, 38, 38, 40, "…", 230, 232, 232, 232, 238, 239], "ζ = 1/2": [16, 16, 18, 18, 28, 28, 31, 31, 32, 32, 35, 35, 38, 38, 39, 39, 43, 43, 43, 43, 44, 44, 47, 47, 47, 47, 50, 50, 50, 50, "…", 213, 213, 221, 221, 231, 231, 232, 232, 238, 238]}}, "density_of_states": {"bin_width_cm-1": 20, "percent_of_modes": [1, 13, 25, 19, 20, 8, 0, 0, 0, 4, 4, 7, 1]}, "mean_frequency_cm-1": 88, "mean_frequency_by_element_cm-1": {"Rb": 67, "Zn": 157, "Br": 87}, "debye_temperature_of_the_mean_frequency_K": 169, "widest_gap_cm-1": 69, "branch_groups": [{"branches": 92, "range_cm-1": [0, 116], "kinetic_energy_percent": {"Br": 55, "Rb": 39}}, {"branches": 4, "range_cm-1": [185, 187], "kinetic_energy_percent": {"Br": 99}}, {"branches": 12, "range_cm-1": [208, 245], "kinetic_energy_percent": {"Zn": 56, "Br": 44}}], "zero_point_energy_meV_per_atom": 16.4, "vibrational_free_energy_meV_per_atom": {"50 K": 14, "100 K": 4, "200 K": -32, "298 K": -79, "600 K": -269, "1000 K": -581}, "vibrational_entropy_J_per_K_mol_atoms": {"50 K": 12.5, "100 K": 25.6, "200 K": 41.4, "298 K": 51.1, "600 K": 68.3, "1000 K": 81.0}, "isochoric_heat_capacity_J_per_K_mol_atoms": {"50 K": 16.0, "100 K": 21.3, "200 K": 23.8, "298 K": 24.4, "600 K": 24.8, "1000 K": 24.9}, "isochoric_specific_heat_at_298_K_J_per_g_K": 0.305, "mean_on_site_force_constant_N_per_m": {"Rb": 25, "Zn": 119, "Br": 51}, "rms_displacement_along_one_axis_at_298_K_Å": {"Rb": 0.178, "Zn": 0.15, "Br": 0.184}, "rms_displacement_along_one_axis_at_0_K_Å": {"Rb": 0.059, "Zn": 0.051, "Br": 0.059}, "rms_displacement_by_axis_at_298_K_Å": {"Rb": {"a": 0.188, "b": 0.162, "c": 0.184}, "Zn": {"a": 0.152, "b": 0.141, "c": 0.156}, "Br": {"a": 0.184, "b": 0.182, "c": 0.186}}}, "structure": {"cell": {"a": 8.946, "b": 10.442, "c": 13.182}, "sites": [["Rb", "4c", 0.0844, 0.25, 0.0473], ["Rb", "8d", 0.0825, 0.0168, 0.3281], ["Zn", "4c", 0.1898, 0.25, 0.607], ["Br", "4c", 0.1339, 0.25, 0.7849], ["Br", "4c", 0.3299, 0.25, 0.2658], ["Br", "4c", 0.4614, 0.25, 0.9904], ["Br", "8d", 0.1874, 0.5547, 0.0632]], "relaxed_in": "r²SCAN+rVV10", "starting_structure": "a calculated one from the Materials Project"}, "ground_state": {"method": "r²SCAN+rVV10", "program": "dft", "energy_above_hull_meV_per_atom": 0, "magnetic_order": "none"}, "notes_on_the_results": {"notes": ["The zone's boundary is listed only where a wave doubles the cell. The softest mode there has 59% of its kinetic energy on Br and 32% on Rb, and moves the atoms mostly along b. Br moves furthest."]}, "run_times": {"this_property": ["r²SCAN+rVV10 single point, 137 runs: from 15 s (36 atoms, 16 k-points) to 71 s (72 atoms, 2×2×2 k-mesh) on 16 vCPUs, summing to 85 min.", "r²SCAN DFPT permittivity and Born charges with their ground state (36 atoms, 8 k-points, further k-points of its own for the field's response): 42 s on 16 vCPUs (AMD EPYC).", "phonopy, phonon spectrum and thermal properties from given force constants (36 atoms): 11 s on 4 vCPUs (Intel Xeon).", "phonopy, phonon density of states from given force constants (36 atoms): 2 s on 4 vCPUs (Intel Xeon).", "phonopy, phonon dispersion from given force constants (36 atoms): 2 s on 4 vCPUs (Intel Xeon).", "Together these used 23 vCPU-hours."]}}